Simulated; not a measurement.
{"formula": "SnGe2Si", "space_group": "I-42d", "property": "Pockels effect", "method": {"name": "r²SCAN perturbation theory for χ⁽²⁾, the Raman tensors, the Born charges and the vibrations at Γ, in a clamped cell at 0 K and at low optical frequency", "program": "The DFT code, with our own scripts for combining those by Veithen, Gonze and Ghosez's formula", "known_error": "In our tests on three crystals whose gaps in r²SCAN are under 1.5 eV, CdSe's r was 0.9 times the measured one, GaAs's 1.4 times, and CuCl's had the wrong sign."}, "notes": ["r is in Voigt's notation, with x, y and z along a, b and c. Symmetry gives the entries that aren't listed, and all change sign in the inverted crystal.", "Each largest value is over all polarisations of the light and directions of the field. The field's sense, which isn't given, is the one that makes r positive, and its parts' signs follow that.", "A field E changes the refractive index n by −n³rE/2.", "A direction in square brackets is a lattice vector's.", "The values leave out spin–orbit coupling."], "values": {"largest_r_pm_per_V": 0.44, "largest_n3r_pm_per_V": 28.7, "largest_n3r_over_the_permittivity_along_the_field_pm_per_V": 1.75, "of_the_largest_r": {"light_polarised": "along [110]", "field": "along c", "electrons_part_pm_per_V": 0.57, "ions_part_pm_per_V": -0.14, "clamped_permittivity_along_the_field": 16.4, "vibrations_that_give_most": [{"frequency_cm-1": 234, "part_pm_per_V": -0.19, "kinetic_energy": "70% on Ge and 30% on Sn"}, {"frequency_cm-1": 108, "part_pm_per_V": 0.15, "kinetic_energy": "54% on Ge, 29% on Sn and 17% on Si"}, {"frequency_cm-1": 391, "part_pm_per_V": -0.1, "kinetic_energy": "73% on Si and 27% on Ge"}]}, "r_pm_per_V": {"r63": -0.44, "r41": -0.19}, "electrons_parts_pm_per_V": {"r63": -0.57, "r41": -0.58}, "ions_parts_pm_per_V": {"r63": 0.14, "r41": 0.4}, "refractive_indices_for_light_polarised": {"across c": 4.034, "along c": 3.997}}, "structure": {"cell": {"a": 5.837, "c": 11.575}, "sites": [["Sn", "4a", 0, 0, 0], ["Ge", "8d", 0.2837, 0.25, 0.125], ["Si", "4b", 0, 0, 0.5]], "relaxed_in": "r²SCAN", "starting_structure": "a calculated one from the Alexandria database"}, "ground_state": {"method": "r²SCAN", "program": "dft", "energy_above_hull_meV_per_atom": 38, "magnetic_order": "none"}, "notes_on_the_results": {"notes": ["The electrons' response keeps r²SCAN's own gap, which is about 0.7 eV on its k-mesh, though a mesh can miss the band edges. The cell is clamped, as above its acoustic resonances, so the part that a piezoelectric strain adds is left out.", "The product n³r is largest for about the same light and field as r.", "The ratio of n³r to the clamped permittivity along the field is largest for about the same light and field as r.", "The remaining notes are on the crystal's structure and ground state.", "At its size, the gap in r²SCAN is typically 20 to 40% too narrow, by our tests, and can be under half the real one."]}, "run_times": {"this_property": ["r²SCAN DFPT Raman tensors and χ⁽²⁾ with their ground state (8 atoms, 4×4×4 k-mesh, 14×14×14 k-mesh for the density and further k-points of its own for the field's response): 8.8 min on 16 vCPUs (AMD EPYC).", "r²SCAN DFPT Γ-point phonons, permittivity and Born charges with their ground state (8 atoms, 200 k-points, 2,025-point k-mesh for the density and further k-points of its own for the field's response): 1.8 min on 16 vCPUs (AMD EPYC).", "Together these used 2.8 vCPU-hours."]}}